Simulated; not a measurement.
{"formula": "ScNbRu2", "space_group": "P4/mmm", "property": "Bader charges", "method": {"name": "r²SCAN, with Bader's analysis of the density", "program": "our DFT code", "known_error": "In our tests on over 100 crystals, our DFT code's and VASP's mean charges of an element differed by 0.01 e in the median, and by about 0.3 e at most, in perchlorates, where our DFT code's match a calculation with all the electrons."}, "notes": ["A Bader charge is not an oxidation state: in a salt it's usually smaller, and in an alloy it also counts how the atoms share the space.", "Our own script averages the atoms' charges, and gives any maximum of the density on a bond between two like atoms of a non-metal or metalloid to those atoms.", "Electrons between the atoms, as in an electride, count as an atom's unless the density has a maximum there."], "structure": {"cell": {"a": 4.487, "c": 3.165}, "sites": [["Sc", "1a", 0, 0, 0], ["Nb", "1c", 0.5, 0.5, 0], ["Ru", "2e", 0, 0.5, 0.5]], "relaxed_in": "r²SCAN", "starting_structure": "a calculated one from the Open Quantum Materials Database"}, "values": {"mean_charges_e": {"Sc": 1.53, "Nb": 1.12, "Ru": -1.33}, "mean_basin_volumes_Å3": {"Sc": 9.4, "Nb": 13.8, "Ru": 20.2}}, "ground_state": {"method": "r²SCAN", "program": "our DFT code", "energy_above_hull_meV_per_atom": 25, "magnetic_order": "none"}, "notes_on_the_results": {"notes": ["The remaining notes are on the crystal's structure and ground state.", "The crystal lies 25 meV per atom above another structure of this formula, one from the Materials Project in space group Fm-3m."]}, "run_times": {"this_property": ["Our DFT code, r²SCAN single point with Bader charges (4 atoms, 3,328 k-points): 21 s on 4 vCPUs (AMD EPYC)."]}}